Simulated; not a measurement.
{"formula": "La4Co3", "space_group": "R-3m", "property": "magnetic moments under pressure", "method": {"name": "r²SCAN, from cells of slightly less and more volume with the shape and atoms relaxed, at 0 K", "program": "dft", "known_error": "In our tests of r²SCAN on three strongly magnetic metals, the net moment's fall with pressure was within 12% of the measured one in two of them, but three times too small in YFe₂, and in 29 crystals whose d ln m/d ln V was 1 or more, another meta-GGA found no magnetic order in half, and typically differed by a factor of two in the rest."}, "notes": ["The remaining notes are on the crystal's structure and ground state.", "r²SCAN puts the magnetic metals Cr, Fe and Co too low in energy beside many of their compounds, so one that has been made can seem unstable, most of all where that element is among its competing phases.", "r²SCAN can give a metal moments that are too large, or that the real one lacks, and can choose the wrong order."], "caution": "The crystal's structure or ground state is in some doubt; see the notes after the results.", "values": {"log_moment_slope_with_log_volume": 1.58, "hydrostatic_bulk_modulus_GPa": 43.6}, "structure": {"cell": {"a": 5.005, "c": 24.282}, "sites": [["La", "6c", 0, 0, 0.1254], ["La", "6c", 0, 0, 0.3764], ["Co", "3a", 0, 0, 0], ["Co", "6c", 0, 0, 0.2514]], "relaxed_in": "r²SCAN", "starting_structure": "a guess, made by putting other elements into a known structure and scaling its cell"}, "ground_state": {"method": "r²SCAN", "program": "dft", "energy_above_hull_meV_per_atom": 145, "magnetic_order": "antiferromagnetic"}, "notes_on_the_results": {"notes": ["With 2% less and more volume (steps of 0.02 in ln V), and the shape and atoms relaxed, in the same magnetic order, the pressure changes by +0.90 and −0.84 GPa, which is a bulk modulus of 43.6 GPa. Each 1% of volume changes a by 0.33% and c by 0.34%.", "The integral of the spin density's size, which is 0.96 μB per atom, changes by −3.25% when squeezed and by +3.09% when stretched, so d ln m/d ln V is 1.58.", "The remaining notes are on the crystal's structure and ground state.", "In its magnetic order, a distortion strains the crystal by up to 0.7%, which is averaged out in the structure that is given."]}, "run_times": {"this_property": ["r²SCAN relaxation in a fixed cell, 7 runs (14 atoms, 250 k-points, spin-polarised): from 60 s (3 steps) to 2.1 min (4 steps) on 16 vCPUs (Intel Xeon), summing to 9.7 min."]}}